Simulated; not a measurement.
{"series": "Core levels after adsorption of MeCHO on the close-packed faces of bare metals", "what_changes": "the metal", "about": "These values are gathered from the members' own records, and the series may have further members that aren't given here. A pair of members is compared in the methods that have both. The methods disagree on it if two put it in opposite orders, each by more than any stated margin, and it's otherwise too close to tell if one is within that margin. Signs are counted likewise. A percentage is null where the mean size is within the margin. Agreement between methods doesn't show that they're right.", "quantities": [{"quantity": "O 1s binding energy from the Fermi level, in eV", "methods_and_checks": ["Plane-wave PAW DFT in VASP 6.6.1, as the difference of total energies with and without a core hole, corrected on a surface for the hole's periodic images. Each functional takes the same structure, which r²SCAN+rVV10 in our DFT code relaxed, mostly from a learned potential's proposal. Each element's binding energies are tied to one measured line, so the functionals' agreement on their size shows little, and it's their changes between members that test them. The runs have a frozen core, and on our test molecules r²SCAN's 2p shifts of Al, Si, P and S were on average 6 to 7% larger than all-electron PySCF's, by up to 0.6 eV, and some metals' were off by as large a share or more. A small shift whose initial- and final-state parts nearly cancel can be off by a larger one. A member with unlike atoms of an element gives the sort that its note names. Unless the quantity names an element, that atom can be of another element from one member to the next, as the one that binds comes first. Outside metals each face has its own zero, its vacuum level, so a change of binding energy between faces includes that of their potentials, and spectra wouldn't show it as it stands. Members can differ in their site and coverage, and their own records have the known errors."], "members": [{"member": "bare Co(0001)", "note": "1s of O in MeCHO, bonded to C, and to 3 Co of the surface", "r²SCAN": 531.35, "RPBE": 531.44, "PBEsol": 531.64}, {"member": "bare Cu(111)", "note": "1s of O in MeCHO, bonded to C, and to Cu of the surface", "r²SCAN": 531.79, "RPBE": 531.67, "PBEsol": 531.79}, {"member": "bare Mo(110)", "note": "1s of O in MeCHO, bonded to C, and to 2 Mo of the surface", "r²SCAN": 531.2, "RPBE": 531.25, "PBEsol": 531.43}, {"member": "bare Ru(0001)", "note": "1s of O in MeCHO, bonded to C, and to 2 Ru of the surface", "r²SCAN": 530.92, "RPBE": 530.97, "PBEsol": 531.15}, {"member": "bare W(110)", "note": "1s of O in MeCHO, bonded to C, and to 2 W of the surface; its sort is unchecked against measurements", "r²SCAN": 531.44, "RPBE": 531.51, "PBEsol": 531.68}], "agreement": {"margin": 0.1, "all methods": {"on_each_member's_sign": {"agree": 5, "disagree": 0}, "on_each_pair's_order": {"agree": 9, "disagree": 0, "too_close_to_tell": 1}}, "RPBE against r²SCAN": {"on_each_member's_sign": {"agree": 5, "disagree": 0}, "on_each_pair's_order": {"agree": 9, "disagree": 0, "too_close_to_tell": 1}, "mean_difference": 0.028, "mean_absolute_difference_as_percent_of_the_mean_size": 0.0, "mean_absolute_difference_in_changes_between_members_as_percent_of_their_mean_size": 22.2}, "PBEsol against r²SCAN": {"on_each_member's_sign": {"agree": 5, "disagree": 0}, "on_each_pair's_order": {"agree": 9, "disagree": 0, "too_close_to_tell": 1}, "mean_difference": 0.198, "mean_absolute_difference_as_percent_of_the_mean_size": 0.0, "mean_absolute_difference_in_changes_between_members_as_percent_of_their_mean_size": 29.8}}}, {"quantity": "shift from free MeCHO's O bonded to C, in eV", "methods_and_checks": ["Plane-wave PAW DFT in VASP 6.6.1, as the difference of total energies with and without a core hole, corrected on a surface for the hole's periodic images. Each functional takes the same structure, which r²SCAN+rVV10 in our DFT code relaxed, mostly from a learned potential's proposal. Each element's binding energies are tied to one measured line, so the functionals' agreement on their size shows little, and it's their changes between members that test them. The runs have a frozen core, and on our test molecules r²SCAN's 2p shifts of Al, Si, P and S were on average 6 to 7% larger than all-electron PySCF's, by up to 0.6 eV, and some metals' were off by as large a share or more. A small shift whose initial- and final-state parts nearly cancel can be off by a larger one. A member with unlike atoms of an element gives the sort that its note names. Unless the quantity names an element, that atom can be of another element from one member to the next, as the one that binds comes first. Outside metals each face has its own zero, its vacuum level, so a change of binding energy between faces includes that of their potentials, and spectra wouldn't show it as it stands. Members can differ in their site and coverage, and their own records have the known errors."], "members": [{"member": "bare Co(0001)", "note": "1s of O in MeCHO, bonded to C, and to 3 Co of the surface; counted from free MeCHO's O bonded to C", "r²SCAN": -2.09, "RPBE": -2.21, "PBEsol": -1.82}, {"member": "bare Cu(111)", "note": "1s of O in MeCHO, bonded to C, and to Cu of the surface; counted from free MeCHO's O bonded to C", "r²SCAN": -1.81, "RPBE": -2.15, "PBEsol": -1.85}, {"member": "bare Mo(110)", "note": "1s of O in MeCHO, bonded to C, and to 2 Mo of the surface; counted from free MeCHO's O bonded to C", "r²SCAN": -2.62, "RPBE": -2.73, "PBEsol": -2.39}, {"member": "bare Ru(0001)", "note": "1s of O in MeCHO, bonded to C, and to 2 Ru of the surface; counted from free MeCHO's O bonded to C", "r²SCAN": -2.48, "RPBE": -2.59, "PBEsol": -2.24}, {"member": "bare W(110)", "note": "1s of O in MeCHO, bonded to C, and to 2 W of the surface; counted from free MeCHO's O bonded to C; its sort is unchecked against measurements", "r²SCAN": -2.09, "RPBE": -2.24, "PBEsol": -1.96}], "agreement": {"margin": 0.1, "all methods": {"on_each_member's_sign": {"agree": 5, "disagree": 0}, "on_each_pair's_order": {"agree": 7, "disagree": 0, "too_close_to_tell": 3}}, "RPBE against r²SCAN": {"on_each_member's_sign": {"agree": 5, "disagree": 0}, "on_each_pair's_order": {"agree": 7, "disagree": 0, "too_close_to_tell": 3}, "mean_difference": -0.166, "mean_absolute_difference_as_percent_of_the_mean_size": 7.5, "mean_absolute_difference_in_changes_between_members_as_percent_of_their_mean_size": 24.9}, "PBEsol against r²SCAN": {"on_each_member's_sign": {"agree": 5, "disagree": 0}, "on_each_pair's_order": {"agree": 8, "disagree": 0, "too_close_to_tell": 2}, "mean_difference": 0.166, "mean_absolute_difference_as_percent_of_the_mean_size": 8.2, "mean_absolute_difference_in_changes_between_members_as_percent_of_their_mean_size": 36.3}}}, {"quantity": "C 1s binding energy from the Fermi level, in eV", "methods_and_checks": ["Plane-wave PAW DFT in VASP 6.6.1, as the difference of total energies with and without a core hole, corrected on a surface for the hole's periodic images. Each functional takes the same structure, which r²SCAN+rVV10 in our DFT code relaxed, mostly from a learned potential's proposal. Each element's binding energies are tied to one measured line, so the functionals' agreement on their size shows little, and it's their changes between members that test them. The runs have a frozen core, and on our test molecules r²SCAN's 2p shifts of Al, Si, P and S were on average 6 to 7% larger than all-electron PySCF's, by up to 0.6 eV, and some metals' were off by as large a share or more. A small shift whose initial- and final-state parts nearly cancel can be off by a larger one. A member with unlike atoms of an element gives the sort that its note names. Unless the quantity names an element, that atom can be of another element from one member to the next, as the one that binds comes first. Outside metals each face has its own zero, its vacuum level, so a change of binding energy between faces includes that of their potentials, and spectra wouldn't show it as it stands. Members can differ in their site and coverage, and their own records have the known errors."], "members": [{"member": "bare Co(0001)", "note": "1s of C in MeCHO, bonded to H, O and C, and to Co of the surface", "r²SCAN": 284.7, "RPBE": 284.83, "PBEsol": 284.97}, {"member": "bare Cu(111)", "note": "1s of C in MeCHO, bonded to H, O and C", "r²SCAN": 285.87, "RPBE": 285.68, "PBEsol": 285.82}, {"member": "bare Mo(110)", "note": "1s of C in MeCHO, bonded to H, O and C, and to 2 Mo of the surface", "r²SCAN": 285.46, "RPBE": 285.49, "PBEsol": 285.63}, {"member": "bare Ru(0001)", "note": "1s of C in MeCHO, bonded to H, O and C, and to 2 Ru of the surface", "r²SCAN": 285.6, "RPBE": 285.61, "PBEsol": 285.75}, {"member": "bare W(110)", "note": "1s of C in MeCHO, bonded to H, O and C, and to 2 W of the surface; its sort is unchecked against measurements", "r²SCAN": 285.69, "RPBE": 285.72, "PBEsol": 285.85}], "agreement": {"margin": 0.1, "all methods": {"on_each_member's_sign": {"agree": 5, "disagree": 0}, "on_each_pair's_order": {"agree": 7, "disagree": 0, "too_close_to_tell": 3}}, "RPBE against r²SCAN": {"on_each_member's_sign": {"agree": 5, "disagree": 0}, "on_each_pair's_order": {"agree": 7, "disagree": 0, "too_close_to_tell": 3}, "mean_difference": 0.002, "mean_absolute_difference_as_percent_of_the_mean_size": 0.0, "mean_absolute_difference_in_changes_between_members_as_percent_of_their_mean_size": 25.7}, "PBEsol against r²SCAN": {"on_each_member's_sign": {"agree": 5, "disagree": 0}, "on_each_pair's_order": {"agree": 7, "disagree": 0, "too_close_to_tell": 3}, "mean_difference": 0.14, "mean_absolute_difference_as_percent_of_the_mean_size": 0.1, "mean_absolute_difference_in_changes_between_members_as_percent_of_their_mean_size": 25.7}}}, {"quantity": "shift from free MeCHO's C bonded to H, O and C, in eV", "methods_and_checks": ["Plane-wave PAW DFT in VASP 6.6.1, as the difference of total energies with and without a core hole, corrected on a surface for the hole's periodic images. Each functional takes the same structure, which r²SCAN+rVV10 in our DFT code relaxed, mostly from a learned potential's proposal. Each element's binding energies are tied to one measured line, so the functionals' agreement on their size shows little, and it's their changes between members that test them. The runs have a frozen core, and on our test molecules r²SCAN's 2p shifts of Al, Si, P and S were on average 6 to 7% larger than all-electron PySCF's, by up to 0.6 eV, and some metals' were off by as large a share or more. A small shift whose initial- and final-state parts nearly cancel can be off by a larger one. A member with unlike atoms of an element gives the sort that its note names. Unless the quantity names an element, that atom can be of another element from one member to the next, as the one that binds comes first. Outside metals each face has its own zero, its vacuum level, so a change of binding energy between faces includes that of their potentials, and spectra wouldn't show it as it stands. Members can differ in their site and coverage, and their own records have the known errors."], "members": [{"member": "bare Co(0001)", "note": "1s of C in MeCHO, bonded to H, O and C, and to Co of the surface; counted from free MeCHO's C bonded to H, O and C", "r²SCAN": -4.35, "RPBE": -4.25, "PBEsol": -3.94}, {"member": "bare Cu(111)", "note": "1s of C in MeCHO, bonded to H, O and C; counted from free MeCHO's C bonded to H, O and C", "r²SCAN": -3.34, "RPBE": -3.58, "PBEsol": -3.28}, {"member": "bare Mo(110)", "note": "1s of C in MeCHO, bonded to H, O and C, and to 2 Mo of the surface; counted from free MeCHO's C bonded to H, O and C", "r²SCAN": -3.97, "RPBE": -3.93, "PBEsol": -3.65}, {"member": "bare Ru(0001)", "note": "1s of C in MeCHO, bonded to H, O and C, and to 2 Ru of the surface; counted from free MeCHO's C bonded to H, O and C", "r²SCAN": -3.41, "RPBE": -3.39, "PBEsol": -3.1}, {"member": "bare W(110)", "note": "1s of C in MeCHO, bonded to H, O and C, and to 2 W of the surface; counted from free MeCHO's C bonded to H, O and C; its sort is unchecked against measurements", "r²SCAN": -3.46, "RPBE": -3.47, "PBEsol": -3.26}], "agreement": {"margin": 0.1, "all methods": {"on_each_member's_sign": {"agree": 5, "disagree": 0}, "on_each_pair's_order": {"agree": 7, "disagree": 1, "too_close_to_tell": 2}}, "RPBE against r²SCAN": {"on_each_member's_sign": {"agree": 5, "disagree": 0}, "on_each_pair's_order": {"agree": 7, "disagree": 1, "too_close_to_tell": 2}, "mean_difference": -0.018, "mean_absolute_difference_as_percent_of_the_mean_size": 2.2, "mean_absolute_difference_in_changes_between_members_as_percent_of_their_mean_size": 28.3}, "PBEsol against r²SCAN": {"on_each_member's_sign": {"agree": 5, "disagree": 0}, "on_each_pair's_order": {"agree": 7, "disagree": 0, "too_close_to_tell": 3}, "mean_difference": 0.26, "mean_absolute_difference_as_percent_of_the_mean_size": 7.0, "mean_absolute_difference_in_changes_between_members_as_percent_of_their_mean_size": 31.8}}}, {"quantity": "shift from free MeCHO's C bonded to 3 H and C, in eV", "methods_and_checks": ["Plane-wave PAW DFT in VASP 6.6.1, as the difference of total energies with and without a core hole, corrected on a surface for the hole's periodic images. Each functional takes the same structure, which r²SCAN+rVV10 in our DFT code relaxed, mostly from a learned potential's proposal. Each element's binding energies are tied to one measured line, so the functionals' agreement on their size shows little, and it's their changes between members that test them. The runs have a frozen core, and on our test molecules r²SCAN's 2p shifts of Al, Si, P and S were on average 6 to 7% larger than all-electron PySCF's, by up to 0.6 eV, and some metals' were off by as large a share or more. A small shift whose initial- and final-state parts nearly cancel can be off by a larger one. A member with unlike atoms of an element gives the sort that its note names. Unless the quantity names an element, that atom can be of another element from one member to the next, as the one that binds comes first. Outside metals each face has its own zero, its vacuum level, so a change of binding energy between faces includes that of their potentials, and spectra wouldn't show it as it stands. Members can differ in their site and coverage, and their own records have the known errors."], "members": [{"member": "bare Co(0001)", "note": "1s of C in MeCHO, bonded to 3 H and C; counted from free MeCHO's C bonded to 3 H and C", "r²SCAN": -1.94, "RPBE": -2.07, "PBEsol": -1.9}, {"member": "bare Cu(111)", "note": "1s of C in MeCHO, bonded to 3 H and C; counted from free MeCHO's C bonded to 3 H and C; its own record has a doubt. With a hole in every cell the work function is under 2 eV, so the species probably draws too many electrons.", "r²SCAN": -0.59, "RPBE": -0.78, "PBEsol": -0.63}, {"member": "bare Mo(110)", "note": "1s of C in MeCHO, bonded to 3 H and C; counted from free MeCHO's C bonded to 3 H and C", "r²SCAN": -2.15, "RPBE": -2.24, "PBEsol": -2.06}, {"member": "bare Ru(0001)", "note": "1s of C in MeCHO, bonded to 3 H and C; counted from free MeCHO's C bonded to 3 H and C", "r²SCAN": -1.89, "RPBE": -1.99, "PBEsol": -1.81}, {"member": "bare W(110)", "note": "1s of C in MeCHO, bonded to 3 H and C; counted from free MeCHO's C bonded to 3 H and C; its sort is unchecked against measurements", "r²SCAN": -1.79, "RPBE": -1.94, "PBEsol": -1.81}], "agreement": {"margin": 0.1, "all methods": {"on_each_member's_sign": {"agree": 5, "disagree": 0}, "on_each_pair's_order": {"agree": 7, "disagree": 0, "too_close_to_tell": 3}}, "RPBE against r²SCAN": {"on_each_member's_sign": {"agree": 5, "disagree": 0}, "on_each_pair's_order": {"agree": 8, "disagree": 0, "too_close_to_tell": 2}, "mean_difference": -0.132, "mean_absolute_difference_as_percent_of_the_mean_size": 7.9, "mean_absolute_difference_in_changes_between_members_as_percent_of_their_mean_size": 7.6}, "PBEsol against r²SCAN": {"on_each_member's_sign": {"agree": 5, "disagree": 0}, "on_each_pair's_order": {"agree": 7, "disagree": 0, "too_close_to_tell": 3}, "mean_difference": 0.03, "mean_absolute_difference_as_percent_of_the_mean_size": 3.2, "mean_absolute_difference_in_changes_between_members_as_percent_of_their_mean_size": 11.0}}}, {"quantity": "shift from the substrate's own line, of a surface atom that the species has changed, in eV", "methods_and_checks": ["Plane-wave PAW DFT in VASP 6.6.1, as the difference of total energies with and without a core hole, corrected on a surface for the hole's periodic images. Each functional takes the same structure, which r²SCAN+rVV10 in our DFT code relaxed, mostly from a learned potential's proposal. Each element's binding energies are tied to one measured line, so the functionals' agreement on their size shows little, and it's their changes between members that test them. The runs have a frozen core, and on our test molecules r²SCAN's 2p shifts of Al, Si, P and S were on average 6 to 7% larger than all-electron PySCF's, by up to 0.6 eV, and some metals' were off by as large a share or more. A small shift whose initial- and final-state parts nearly cancel can be off by a larger one. A member with unlike atoms of an element gives the sort that its note names. Unless the quantity names an element, that atom can be of another element from one member to the next, as the one that binds comes first. Outside metals each face has its own zero, its vacuum level, so a change of binding energy between faces includes that of their potentials, and spectra wouldn't show it as it stands. Members can differ in their site and coverage, and their own records have the known errors."], "members": [{"member": "bare Co(0001)", "note": "2p3/2 of surface Co bonded to 9 Co, and to C and O of the species; its own record has a doubt", "r²SCAN": 0.0, "RPBE": 0.0, "PBEsol": -0.03}, {"member": "bare Cu(111)", "note": "2p3/2 of surface Cu bonded to 9 Cu, and to O of the species", "r²SCAN": -0.36, "RPBE": -0.36, "PBEsol": -0.36}, {"member": "bare Mo(110)", "note": "3d5/2 of surface Mo bonded to 10 Mo, and to O of the species", "r²SCAN": -0.04, "RPBE": -0.06, "PBEsol": -0.05}, {"member": "bare Ru(0001)", "note": "3d5/2 of surface Ru bonded to 9 Ru, and to O of the species", "r²SCAN": -0.18, "RPBE": -0.17, "PBEsol": -0.15}, {"member": "bare W(110)", "note": "4f7/2 of surface W bonded to 10 W, and to O of the species; its sort is unchecked against measurements", "r²SCAN": -0.02, "RPBE": -0.01, "PBEsol": 0.0}], "agreement": {"margin": 0.1, "all methods": {"on_each_member's_sign": {"agree": 2, "disagree": 0, "too_close_to_tell": 3}, "on_each_pair's_order": {"agree": 6, "disagree": 0, "too_close_to_tell": 4}}, "RPBE against r²SCAN": {"on_each_member's_sign": {"agree": 2, "disagree": 0, "too_close_to_tell": 3}, "on_each_pair's_order": {"agree": 7, "disagree": 0, "too_close_to_tell": 3}, "mean_difference": 0.0, "mean_absolute_difference_as_percent_of_the_mean_size": 6.7, "mean_absolute_difference_in_changes_between_members_as_percent_of_their_mean_size": 8.0}, "PBEsol against r²SCAN": {"on_each_member's_sign": {"agree": 2, "disagree": 0, "too_close_to_tell": 3}, "on_each_pair's_order": {"agree": 6, "disagree": 0, "too_close_to_tell": 4}, "mean_difference": 0.002, "mean_absolute_difference_as_percent_of_the_mean_size": 15.0, "mean_absolute_difference_in_changes_between_members_as_percent_of_their_mean_size": 17.0}}}]}